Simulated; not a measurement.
{"formula": "MnO", "space_group": "R-3m", "property": "sound speeds, the Debye temperature, and rough estimates of the thermal conductivity", "method": {"name": "Christoffel's equation for sound, starting from the crystal as relaxed in LDA", "program": "dft", "run_in": "LDA", "by_quantity": ["Debye temperature, longitudinal speed of sound, transverse speed of sound: LDA, from the elastic constants"], "in_general": "The elastic constants, from strained cells in the ground state's own method, give the speeds and the Debye temperature. Cahill's model gives the conductivity of a glass, and Slack's formula a rough one for the crystal, with no scattering calculated and the anharmonicity guessed from Poisson's ratio. In our test on 51 measured crystals, with r²SCAN's elastic constants, Slack's was typically off by a factor of 2.6, either way. The ground state's own program gives the stresses. Our own scripts fit the elastic constants to them, and apply the published formulas."}, "structure": {"cell": {"a": 3.109, "c": 7.094}, "sites": [["Mn", "3a", 0, 0, 0], ["O", "3b", 0, 0, 0.5]], "relaxed_in": "LDA", "starting_structure": "a measured one from the Crystallography Open Database"}, "values": {"longitudinal_sound_speed_of_a_polycrystal_in_km/s": 6.42, "shear_sound_speed_of_a_polycrystal_in_km/s": 2.93, "Debye_mean_of_the_sound_speeds_in_km/s": 3.28, "highest_sound_speed_in_any_direction_in_km/s": 6.99, "lowest_sound_speed_in_any_direction_in_km/s": 2.57, "acoustic_impedance_of_a_polycrystal_in_MRayl": 38.2, "Debye_temperature_from_the_elastic_constants_in_K": 454, "least_lattice_thermal_conductivity_at_300_K_by_Cahill's_model_in_W/(m_K)": 1.21, "lattice_thermal_conductivity_at_300_K_by_Slack's_formula_in_W/(m_K)": 8.4}, "notes_on_the_results": {"notes": ["Sound, from the elastic constants by the DFT code's LDA: in a polycrystal 6.42 km/s lengthwise and 2.93 in shear, from a bulk modulus of 178 GPa, a shear modulus of 51.0 GPa and a density of 5.95 g/cm³. Its acoustic impedance is 38.2 MRayl.", "The three waves' speeds in km/s are 6.98, 3.24 and 2.57 along a; 5.88, 2.59 and 2.59 along c. Over all directions they range from 2.57 to 6.99.", "Debye temperature: 454 K, from a mean speed of 3.28 km/s, which is over the single crystal's directions and weights the slowest waves most.", "Cahill's model gives 1.21 W/(m K) at 300 K for the conductivity that its lattice would have as a glass, which is roughly the least that it could have.", "Slack's formula gives 8.4 W/(m K) at 300 K, for 2 atoms in the primitive cell and a Grüneisen parameter of 2.30, which is only guessed from Poisson's ratio, 0.37. No scattering of phonons was calculated."]}, "run_times": {"this_calculation": ["LDA relaxation in a fixed cell for the elastic constants, 4 runs (4 atoms, 1,323 k-points, spin-polarised, 1 step): 3 to 15 s each on 16 vCPUs, summing to 36 s.", "LDA relaxation in a fixed cell for the elastic constants (4 atoms, 1,323 k-points, spin-polarised, 1 step): 3 s on 4 vCPUs (Intel Xeon).", "Together these used 9.8 vCPU-minutes."]}}